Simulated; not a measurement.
{"formula": "La8IrSe4S3", "space_group": "R-3m", "property": "surface energy and work function", "of": {"face": "(1 0 -1 1)", "terminations": ["Se (out of Se2S2), with 3 La (out of 4 La) at 1.77 Å and IrSe2S at 3.46 Å beneath it as cut", "La (out of 4 La), with SeS2 (out of Se2S2) at 1.70 Å and 4 La at 3.45 Å beneath it as cut"]}, "method": {"name": "r²SCAN+rVV10 on a slab", "program": "dft", "known_error": "In our r²SCAN tests, work functions were 0.2 eV too low on average and up to 0.7 (37 faces of 16 crystals), and five elements' mean surface energies within 21% of measurement; compounds' are untested."}, "notes": ["The surface stress is rough: in our test on one face of a metal, it went from 0.8 to 1.9 N/m with the mesh and the thickness.", "The cut isn't flat, but goes round some atoms.", "The cut breaks 11.2 La–Se (3.05 to 3.12 Å) and 8.0 La–S (2.95 to 2.96 Å) bonds per nm², for the two new faces together.", "The slab's two sides differ, so its energy and stress are their means, and any pair of numbers is in the order of the terminations.", "The slab is bare and stoichiometric. A learned potential (PET-OMat) chose its cut and starting positions, from which r²SCAN+rVV10 relaxed it, with its middle held. A reconstruction may have been missed, and no other thickness was tried.", "The values leave out spin–orbit coupling."], "values": {"mean_surface_energy_J_per_m2": 1.28, "work_function_eV": [3.25, 1.88], "mean_tensile_surface_stress_averaged_over_directions_N_per_m": 0.0, "outer_atoms_move_out_from_slab_middle_A": [{"Se": -0.21}, {"La": -0.5}]}, "structure": {"cell": {"a": 8.461, "c": 20.969}, "sites": [["La", "6c", 0, 0, 0.2546], ["La", "18h", 0.1632, 0.8368, 0.0776], ["Ir", "3a", 0, 0, 0], ["Se", "3b", 0, 0, 0.5], ["Se", "9d", 0.5, 0, 0.5], ["S", "9e", 0.5, 0, 0]], "relaxed_in": "r²SCAN+rVV10", "starting_structure": "a calculated one from the Alexandria database", "slab": {"atoms": 32, "thickness_A": 13.8, "surface_cell": {"a": 8.46, "b": 8.53, "gamma": 119.7}}}, "ground_state": {"method": "r²SCAN+rVV10", "program": "dft", "energy_above_hull_meV_per_atom": 0, "magnetic_order": "none"}, "notes_on_the_results": {"notes": ["Another cut of this face gives 1.31 J/m², as the mean of its two sides."]}, "run_times": {"this_property": ["The learned potential PET-OMat, first guess at the structure, which DFT may not use (16 atoms): 12 s on 4 vCPUs (AMD EPYC).", "The learned potential PET-OMat, screening and relaxations of candidate slabs, 3 runs (at most 112 atoms): from 45 s (1 face) to 2.9 min (13 faces) on 16 vCPUs, summing to 4.5 min.", "r²SCAN+rVV10 relaxation in a fixed cell, 5 runs (32 atoms, 25 k-points, cell with vacuum): from 49 s (5 steps) to 3.6 min (6 steps) on 16 vCPUs, summing to 8.1 min.", "r²SCAN+rVV10 single point, 8 runs: from 27 s (16 atoms, 490 k-points) to 79 s (32 atoms, 49 k-points, cell with vacuum) on 16 vCPUs (AMD EPYC), summing to 6.9 min.", "Together these used 5.2 vCPU-hours.", "These runs were for 5 cuts of its faces together."]}}